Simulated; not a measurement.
{"formula": "InAl2As3", "space_group": "Cc", "property": "surface energy and band edges", "of": {"face": "(0 1 0)", "termination": "InAlAs2, with As at 1.89 Å beneath it as cut"}, "method": {"name": "r²SCAN+rVV10 on a slab, with HSE06 for the band edges that are marked so", "program": "dft", "known_error": "In our tests on ten faces, ionisation energies were on average 0.4 eV off in HSE06 and 0.8 in r²SCAN, and up to 1.1 and 1.7 too low (MgO), and seven faces' affinities 0.3 and 0.4 eV off on average, and up to 0.9 and 1.2; the surface energy is untested."}, "notes": ["The band edges are the crystal's own, and leave out the face's states in the gap.", "The cut breaks 4.2 Al–As (2.46 Å) and 4.2 In–As (2.62 Å) bonds per nm², for the two new faces together.", "The slab is bare and stoichiometric. A learned potential (PET-OMat) chose its cut and starting positions, from which r²SCAN+rVV10 relaxed it, with its middle held. A reconstruction may have been missed.", "The remaining notes are on the crystal's structure and ground state.", "The gap in r²SCAN+rVV10 is typically 20 to 30% too narrow, by our tests."], "structure": {"cell": {"a": 7.094, "b": 12.304, "c": 7.09, "beta": 109.35}, "sites": [["In", "4a", 0, 0.0862, 0], ["Al", "4a", 0.0007, 0.2534, 0.5007], ["Al", "4a", 0.0006, 0.4172, 1], ["As", "4a", 0.1075, 0.4178, 0.3675], ["As", "4a", 0.1329, 0.2605, 0.8693], ["As", "4a", 0.1367, 0.0926, 0.3901]], "relaxed_in": "r²SCAN+rVV10", "starting_structure": "a calculated one from the Alexandria database", "slab": {"atoms": 36, "thickness_A": 18.5, "surface_cell": {"a": 7.09, "b": 7.09, "gamma": 109.4}}}, "values": {"surface_energy_J_per_m2": 0.85, "ionisation_energy_eV": 5.47, "electron_affinity_eV": 3.73, "ionisation_energy_hse06_eV": 5.62, "electron_affinity_hse06_eV": 3.58, "gap_at_face_eV": 1.39, "empty_surface_states_below_conduction_bottom_eV": 0.35, "tensile_surface_stress_averaged_over_directions_N_per_m": 0.5, "outer_atoms_move_out_from_slab_middle_A": {"As": 0.24, "In": -0.44, "Al": -0.52}}, "ground_state": {"method": "r²SCAN+rVV10", "program": "dft", "energy_above_hull_meV_per_atom": 3, "magnetic_order": "none"}, "run_times": {"this_property": ["The learned potential PET-OMat, first guess at the structure, which DFT may not use (12 atoms): 8 s on 4 vCPUs (Intel Xeon).", "The learned potential PET-OMat, screening and relaxations of candidate slabs, 5 runs (at most 128 atoms): from 70 s (1 face) to 5.9 min (14 faces) on 16 vCPUs (AMD EPYC), summing to 12 min.", "r²SCAN+rVV10 relaxation in a fixed cell (24 atoms, 9 k-points, cell with vacuum, 4 steps): 99 s on 4 vCPUs (Intel Xeon Platinum 8259CL).", "r²SCAN+rVV10 relaxation in a fixed cell, 3 runs (cell with vacuum, 5 steps): from 37 s (36 atoms, 9 k-points) to 1.8 min (96 atoms, 4 k-points) on 16 vCPUs (AMD EPYC), summing to 3.2 min.", "r²SCAN+rVV10 single point, 7 runs: from 13 s (12 atoms, 36 k-points) to 23 s (12 atoms, 45 k-points) on 4 vCPUs, summing to 2.3 min.", "r²SCAN+rVV10 single point, 19 runs: from 19 s (36 atoms, 9 k-points, cell with vacuum) to 2.6 min (36 atoms, 64 k-points, cell with vacuum) on 16 vCPUs (AMD EPYC), summing to 18 min.", "r²SCAN+rVV10 single point with band energies, 2 runs (cell with vacuum): 42 s (36 atoms, 9 k-points, bands at 20 k-points) and 3.5 min (96 atoms, 4 k-points, bands at 12 k-points) on 16 vCPUs (AMD EPYC).", "r²SCAN+rVV10 single point with band energies, 2 runs (12 atoms, bands at 1 k-point): 14 s (3×3×3 k-mesh) and 16 s (36 k-points) on 4 vCPUs (AMD EPYC).", "HSE06 single point with band energies (12 atoms, 36 k-points, bands at 2 k-points): 38 s on 16 vCPUs (AMD EPYC).", "HSE06 single point, 2 runs (cell with vacuum): 3.4 min (24 atoms, 4 k-points) and 19 min (60 atoms, 2 k-points) on 16 vCPUs (AMD EPYC).", "Together these used 16 vCPU-hours.", "These runs were for 8 cuts of its faces together."]}}